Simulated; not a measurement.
{"formula": "In2TiBr2Cl4", "space_group": "C2/m", "property": "electric field gradients and quadrupole couplings", "method": {"name": "r²SCAN+U+rVV10 (U = 1.4 eV on Ti)", "program": "dft", "known_error": "In our tests on 74 crystals, none a known magnet or with a U, 83 quadrupole couplings lay typically 10% from the measured ones, but small ones can be far off, and in four salts with nearly degenerate d orbitals Fe's Mössbauer splittings were mostly 1.6 to 3 times too large."}, "notes": ["The gradients are for atoms at rest. Vzz is the tensor's principal value of largest size. A coupling is the size of eQVzz/h, for the isotope's tabulated quadrupole moment Q (Stone, IAEA, INDC(NDS)-0833, 2021).", "Spin–orbit coupling is left out, which can move the gradients at and beside In. In our tests it moved some heavy elements' by next to nothing, and Bi's in Bi₂Se₃ by over half.", "The remaining notes are on the crystal's structure and ground state.", "In our tests on five chlorides and bromides, the gap in r²SCAN with a U was up to 1.5 eV too narrow."], "values": {"sites": {"In": {"Vzz_1e21_V_per_m2": 1.52, "asymmetry": 0.17, "isotope": "115In", "quadrupole_coupling_size_MHz": 28.4, "highest_NQR_line_MHz": 4.73}, "Ti": {"Vzz_1e21_V_per_m2": 2.54, "asymmetry": 0.08, "isotope": "49Ti", "quadrupole_coupling_size_MHz": 15.2, "highest_NQR_line_MHz": 3.25}, "Br": {"Vzz_1e21_V_per_m2": 13.9, "asymmetry": 0.0, "isotope": "79Br", "quadrupole_coupling_size_MHz": 104, "highest_NQR_line_MHz": 52.1}, "Cl": {"Vzz_1e21_V_per_m2": 6.35, "asymmetry": 0.17, "Vzz_axis": "towards a neighbouring Ti", "isotope": "35Cl", "quadrupole_coupling_size_MHz": 12.5, "highest_NQR_line_MHz": 6.3}}}, "structure": {"cell": {"a": 12.364, "b": 6.861, "c": 6.922, "beta": 124.57}, "sites": [["In", "4i", 0.2463, 0, 0.7713], ["Ti", "2a", 0, 0, 0], ["Br", "4i", 0.2469, 0, 0.2906], ["Cl", "8j", 0.0195, 0.2403, 0.7819]], "relaxed_in": "r²SCAN+U+rVV10 (U = 1.4 eV on Ti)", "starting_structure": "a calculated one from the Alexandria database"}, "ground_state": {"method": "r²SCAN+U+rVV10", "program": "dft", "energy_above_hull_meV_per_atom": 64, "magnetic_order": "none"}, "notes_on_the_results": {"notes": ["By Löwdin's projections, Cl's p orbital along the axis of Vzz holds 1.73 electrons, and the two across it 1.83 each on average. These counts move charge from anions to cations, so they compare only between sites with like neighbours, and to about 0.03 electron. In our tests an imbalance of under 0.2 electron followed the gradient poorly."]}, "run_times": {"this_property": ["r²SCAN+U+rVV10 single point with electric field gradients (9 atoms, 162 k-points): 35 s on 4 vCPUs (Intel Xeon).", "r²SCAN+U+rVV10 single point (9 atoms, 162 k-points): 68 s on 4 vCPUs (Intel Xeon).", "Together these used 6.9 vCPU-minutes."]}}